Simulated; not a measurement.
{"formula": "GaS", "space_group": "P-6m2", "property": "point defect", "of": {"defect": "F on S's site", "site": ["S", "2i", "2/3", "1/3", 0.1475]}, "method": {"name": "r²SCAN+rVV10 supercell at one k-point, searched from several starting structures in PBEsol, corrected for its size, and set against HSE06's band edges", "program": "VASP 6.6.1, with our DFT code for the band edges and the permittivity, and pydefect 0.10.1 for the correction"}, "notes": ["Charges from +1 to −1 were calculated, in a supercell of 56 atoms whose images lie 9.5 Å apart. There, at one mean-value k-point, away from Γ, VASP relaxed eleven defect structures with PBEsol, and then, with r²SCAN+rVV10, the best at each charge that the defect held. A relaxation stops, often at its first step in the second functional, once it is predicted to gain under 4 meV more in the first or 8 meV in the second, and that gain is counted. One that runs out of steps may have up to 50 meV left. The size correction (after Kumagai and Oba) uses a static permittivity of 5.4 to 9.5 by axis. Of two sites it is on the one that is lowest at a charge of +1, by 0.01 eV in PBEsol. Its other charges were started only there, and on another site its levels may differ.", "F₂ is taken as no richer than at 1000 K and 1 bar, and all else is at 0 K.", "The remaining notes are on the crystal's structure and ground state.", "The gap in r²SCAN+rVV10 is typically 20 to 30% too narrow, by our tests."], "caution": "Some of these results are doubtful; see the notes after them.", "structure": {"cell": {"a": 3.58, "c": 15.522}, "sites": [["Ga", "2g", 0, 0, 0.0785], ["Ga", "2h", "1/3", "2/3", 0.4215], ["S", "2g", 0, 0, 0.3525], ["S", "2i", "2/3", "1/3", 0.1475]], "relaxed_in": "r²SCAN+rVV10", "starting_structure": "a calculated one from the Alexandria database"}, "values": {"host_band_gap_eV": 2.4, "stable_charges": [1, 0, -1], "transition_levels": [{"charges": "+1/0", "above_valence_band_eV": 1.18, "below_conduction_band_eV": 1.22}, {"charges": "0/-1", "above_valence_band_eV": 1.33, "below_conduction_band_eV": 1.07}], "formation_energy_with_fermi_level_at_valence_band_top_eV": {"+1": 0.56, "0": 1.74, "-1": 3.08}, "formation_energy_with_fermi_level_in_mid_gap_eV": 1.74, "growth_for_these_energies": {"favours_the_defect": "most", "chemical_potentials_from_elements_at_0_K_eV": {"F": -3.93, "S": -1.55}, "in_equilibrium_with": ["elemental Ga", "solid GaF₃ from the Materials Project"]}, "unpaired_electrons": {"+1": 0, "0": 1, "-1": 0}, "capture_of_a_carrier": {"charge_before": 1, "captures": "electron", "zero_phonon_line_eV": 1.22, "relaxation_energy_eV": 0.45, "mean_phonon_energy_meV": 14, "huang_rhys_factor": 32.5, "classical_barrier_to_nonradiative_capture_eV": 0.32, "emission_peak_if_radiative_eV": 0.76, "emission_width_at_300_K_eV": 0.36}}, "ground_state": {"method": "r²SCAN+rVV10", "program": "our DFT code", "energy_above_hull_meV_per_atom": 0, "magnetic_order": "none"}, "notes_on_the_results": {"notes": ["Aligned by the mean electrostatic potential, HSE06's valence-band top lies 0.29 eV below r²SCAN+rVV10's, and its conduction-band bottom 0.20 eV above r²SCAN+rVV10's, whose gap is 1.91 eV with the supercell's settings. Unless it is said below, a deep level stays put while those edges move, so its depth changes by that edge's shift.", "At a charge of +1, it has 3 Ga at 2.14 to 2.18 Å, where S had 3 Ga at 2.33 Å, and lies 0.6 Å off the site. At a charge of 0, with one unpaired electron and 42% of the atoms' spin on one Ga, it has 2 Ga at 1.98 to 2.01 Å, where S had 3 Ga at 2.33 Å (of which 1 Ga is now 2.83 Å away), and lies 0.7 Å off the site. At a charge of −1, it has 2 Ga at 1.90 to 2.15 Å, where S had 3 Ga at 2.33 Å (of which 1 Ga is now 2.88 Å away), and lies 0.8 Å off the site.", "At a charge of +1 the defect can capture an electron from the conduction-band bottom, which frees 1.22 eV. The atoms then move, by 4.4 amu^½ Å in mass-weighted distance, and give 0.45 eV to phonons, so the emission peaks at 0.76 eV. Of that relaxation, 0.09 eV is the correction for the cell's size, mostly for the ions' polarisation beyond it. The motion and its forces are only those within the cell. By the forces that set off that motion, the phonons' mean energy is 14 meV, and so the Huang–Rhys factor is 33. That makes the band 0.19 eV wide at half its height in the cold, and 0.36 eV at 300 K. The two states' parabolas cross 0.32 eV up, which is the classical barrier to capture without light. Any error in HSE06's gap passes into these energies. Stiff modes rule the phonons' mean energy, so the Huang–Rhys factor is a lower bound. In our tests in GaN, this method's emission peaks were 0.15 to 0.9 eV too low.", "The charge 0 is stable by only 0.07 eV, which is within this method's error, so it may not be stable at all. Only the nearest neighbours are listed, so longer bonds may be left out."], "on_the_method": {"known_error": "Twenty donors' levels were 0.15 eV from measured ones on average, but the seven deeper than 0.1 eV were 0.4 off and the worst 1.4; formation energies were 0.5 eV off for Schottky and Frenkel pairs, nearly all in halides, and a like calculation of neutral oxygen vacancies was 0.8 eV off."}}, "run_times": {"this_property": ["Our DFT code, r²SCAN single point, 2 runs (8 atoms): 7 s (98 k-points) and 10 s (363 k-points) on 4 vCPUs (AMD EPYC).", "Our DFT code, r²SCAN single point with band energies, 2 runs (8 atoms, 98 k-points): 8 s (bands at 12 k-points) and 11 s (bands at 53 k-points) on 4 vCPUs (AMD EPYC).", "Our DFT code, HSE06 single point with band energies (8 atoms, 98 k-points, bands at 3 k-points): 39 s on 16 vCPUs (AMD EPYC).", "Our DFT code, r²SCAN single point with band energies (8 atoms, 128 k-points, bands at 4 k-points): 9 s on 4 vCPUs (Intel Xeon).", "Our DFT code, r²SCAN DFPT Γ-point phonons, permittivity and Born charges with their ground state (8 atoms, 128 k-points, further k-points of its own for the field's response): 27 s on 16 vCPUs (AMD EPYC).", "pydefect, finite-size charge corrections, 11 runs: 2 s each on 4 vCPUs (Intel Xeon), summing to 22 s.", "Its runs, timed or not, include those on the perfect crystal, and any on an element, but not those behind its hull of competing phases."]}}